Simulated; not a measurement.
{"formula": "Y2Ti2O5S2", "space_group": "I4/mmm", "property": "Seebeck coefficient against doping and temperature", "of": {"carriers": "holes"}, "method": {"name": "Boltzmann equation at a constant relaxation time, on HSE06's bands with spin–orbit coupling, as our own script fitted them to its levels and r²SCAN's", "program": "The DFT code and BoltzTraP2 26.3.1", "known_error": "In our only tests with gaps over 1 eV in r²SCAN, on three oxides and TiCoSb, whose gaps reach 2.2 eV, it fell short of all 14 measured coefficients, typically by a third. Our checks add no k-points between the lines that a note describes, so a value can occasionally be off by several times what they show, above all where many bands cross near an edge, as in a supercell."}, "notes": ["Each mass is that of one parabolic band with as many holes and the same conductivity or Seebeck coefficient.", "While one sign of carrier conducts, the coefficient depends on how the relaxation time changes with energy, and not on its length. The second set of values has scattering in proportion to the density of states, which in doped crystals missed measurements by more, nearly always falling short, and sometimes had the wrong sign.", "Doping only moves the Fermi level in the static crystal's bands, which is crude at 10²¹ per cm³. Phonon drag and polarons are left out, and whether the crystal can be so doped or so heated isn't calculated.", "The remaining notes are on the crystal's structure and ground state.", "The gap in r²SCAN is typically 20 to 30% too narrow, by our tests."], "caution": "Some of these results are doubtful; see the notes after them.", "values": {"net_doping_per_cm3": [1e+18, 1e+19, 1e+20, 1e+21], "seebeck_coefficient_microvolt_per_K": {"300 K": [503, 306, 130, 40], "600 K": [608, 411, 225, 107], "900 K": [690, 492, 301, 154]}, "seebeck_coefficient_with_scattering_by_density_of_states_microvolt_per_K": {"300 K": [470, 272, 80, -35], "600 K": [542, 344, 151, 22], "900 K": [604, 406, 213, 76]}, "seebeck_coefficient_by_axis_microvolt_per_K": {"a": {"300 K": [503, 306, 129, 35], "600 K": [606, 408, 222, 105], "900 K": [688, 490, 299, 154]}, "c": {"300 K": [null, null, null, 114], "600 K": [838, 638, 421, 138], "900 K": [792, 593, 388, 153]}}, "conductivity_over_relaxation_time_1e18_per_ohm_m_s": {"300 K": [0.036, 0.35, 3.2, 16], "600 K": [0.027, 0.27, 2.5, 16], "900 K": [0.021, 0.21, 2.0, 16]}, "conductivity_over_relaxation_time_by_axis_1e18_per_ohm_m_s": {"a": {"300 K": [0.054, 0.53, 4.7, 22], "600 K": [0.04, 0.4, 3.7, 22], "900 K": [0.031, 0.31, 2.9, 22]}, "c": {"300 K": [null, null, null, 3.0], "600 K": [0.00089, 0.0091, 0.11, 2.4], "900 K": [0.0015, 0.015, 0.16, 2.0]}}, "undoped_seebeck_coefficient_microvolt_per_K": {"900 K": -213}, "undoped_seebeck_coefficient_with_scattering_by_density_of_states_microvolt_per_K": {"900 K": -213}, "undoped_seebeck_coefficient_by_axis_microvolt_per_K": {"a": {"900 K": -228}, "c": {"900 K": null}}, "undoped_conductivity_over_relaxation_time_1e18_per_ohm_m_s": {"900 K": 6.4e-05}, "undoped_conductivity_over_relaxation_time_by_axis_1e18_per_ohm_m_s": {"a": {"900 K": 9.5e-05}, "c": {"900 K": null}}, "undoped_carriers_of_each_sign_per_cm3": {"900 K": 1300000000000000.0}, "fermi_level_below_the_valence_band_top_eV": {"300 K": [-0.1, -0.04, 0.05, 0.21], "600 K": [-0.25, -0.13, 0.0, 0.18], "900 K": [-0.44, -0.26, -0.07, 0.16]}, "conductivity_mass_in_electron_masses": {"300 K": [0.79, 0.79, 0.89, 1.8], "600 K": [1.0, 1.1, 1.1, 1.8], "900 K": [1.3, 1.4, 1.4, 1.8]}, "seebeck_mass_in_electron_masses": {"300 K": [1.1, 1.1, 1.1, 1.4], "600 K": [1.2, 1.2, 1.3, 1.9], "900 K": [1.5, 1.5, 1.6, 2.1]}, "highest_power_factor_over_relaxation_time_1e10_W_per_m_K2_s": {"300 K": 5.4, "600 K": 18, "900 K": 37}, "doping_at_that_power_factor_per_cm3": {"300 K": 1e+20, "600 K": 1e+21, "900 K": 1e+21}, "seebeck_coefficient_at_that_power_factor_microvolt_per_K": {"300 K": 122, "600 K": 107, "900 K": 154}, "gap_of_these_bands_eV": 1.91}, "structure": {"cell": {"a": 3.77, "c": 22.965}, "sites": [["Y", "4e", 0, 0, 0.3339], ["Ti", "4e", 0, 0, 0.0783], ["O", "2a", 0, 0, 0], ["O", "8g", 0, 0.5, 0.0991], ["S", "4e", 0, 0, 0.2047]], "relaxed_in": "r²SCAN", "starting_structure": "a calculated one from the Materials Project"}, "ground_state": {"method": "r²SCAN", "program": "dft", "energy_above_hull_meV_per_atom": 0, "magnetic_order": "none"}, "notes_on_the_results": {"notes": ["The bands are r²SCAN's, corrected by a fit to HSE06's own levels at 49 k-points. Near the edges the fit misses a point that is left out of it by about 1 meV, on average.", "The bands have a gap of 1.91 eV, against a gap of 1.10 eV in r²SCAN with spin–orbit coupling.", "Within 0.3 eV of their top, the valence bands have maxima at the zone-boundary point k = (0, 0, 1) (one valley) and at Γ (one valley, 0.09 eV lower). Here k is in the reciprocal axes of the conventional cell. Valleys with a barrier of under 15 meV between them count as one. Where two bands cross, the interpolation can make the crossing look like a valley.", "The sums count the calculated bands' states within 1.2 eV of the band edges, with BoltzTraP2's limit on the Fermi function's argument (fd._FD_XMAX) set to 60. For the second set, our script finds the mean squared velocity at each energy in bins of 0.005 meV, on up to eight randomly shifted k-meshes.", "BoltzTraP2 interpolated the bands from 326 k-points that symmetry leaves distinct, and misses further points near the edges by about 1 meV. The crystal's lattice planes lie up to 11.5 Å apart, so each k-point near a band edge was put on a line of 16 across the zone, at right angles to those planes. As a check, the sums were repeated with lines of half as many, and with a Fourier series that is smoother from one line to the next, each time with other random shifts. That changes the given tables of Seebeck coefficients and conductivities by 5% or less, with a coefficient's size taken as at least 86 μV/K and at most 500. Any that it changes by over 5%, or doesn't give, is null, as is an axis's coefficient wherever its conductivity is. So is any mass or power factor that rests on one, or itself changes by over 10%, or whose best doping isn't settled. The values along an axis are null wherever it conducts under 2% as well as the best, since the fit's errors of a few meV can exceed the bands' own dispersion along it.", "The undoped values hang on the gap, and the coefficient above all on the assumption that electrons and holes have the same relaxation time. At 900 K they hold only for a perfect crystal, since a real one's defects can outnumber so few carriers. At 300 and 600 K so few carriers cross the gap that they aren't given.", "The values without an axis are for grains of all orientations side by side. It can conduct under 5% as well along c as it does at best, so the coefficient there is of little use.", "The highest power factor is sought among the dopings of 10¹⁷ to 10²¹ per cm³ that give the coefficient the carriers' own sign, and leave the Fermi level within 0.5 eV of the gap. At 600 and 900 K it is still rising at one of those limits."]}, "run_times": {"this_property": ["r²SCAN+SOC single point with band energies, 3 runs (11 atoms, 72 k-points): from 8 s (bands at 24 k-points) to 12 s (bands at 48 k-points) on 16 vCPUs (AMD EPYC), summing to 30 s.", "r²SCAN+SOC single point with band energies, 2 runs (11 atoms, 72 k-points): 10 s (bands at 4 k-points) and 17 s (bands at 6 k-points) on 4 vCPUs (AMD EPYC).", "Gaussian-process model of a hybrid's correction to the bands, 3 runs: 1 s each on 4 vCPUs (Intel Xeon), summing to 3 s.", "HSE06+SOC single point with band energies, 2 runs (11 atoms, 25 k-points, light settings): 50 s (bands at 19 k-points) and 68 s (bands at 24 k-points) on 16 vCPUs (AMD EPYC).", "r²SCAN+SOC single point with band energies, 2 runs (11 atoms, 72 k-points): 20 s (bands at 122 k-points) and 23 s (bands at 123 k-points) on 16 vCPUs (Intel Xeon).", "BoltzTraP2, band interpolation and Boltzmann transport, 3 runs (11 atoms, 7 bands): from 17 s (180 irreducible k-points) to 21 s (326 irreducible k-points) on 4 vCPUs (AMD EPYC), summing to 58 s.", "BoltzTraP2, band interpolation and search for valleys (11 atoms, 7 bands, 87 irreducible k-points): 4 s on 4 vCPUs (AMD EPYC).", "Together these used 57 vCPU-minutes."]}}